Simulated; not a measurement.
{"formula": "SiC", "space_group": "P6_3mc", "property": "a dopant's or impurity's charge states, levels and formation energy", "of": {"defect": "Zr on C's site", "site": ["C", "2a", 0, 0, 0.1874]}, "series": ["Guests on C's site in SiC (P6_3mc)", "Zr on C's site in different crystals"], "results": {"r²SCAN": {"method": {"name": "r²SCAN supercell at one k-point, searched from several starting structures in PBEsol, corrected for its size, and set against HSE06's band edges, with the energies of the states that are stable or nearly so from a larger supercell of 184 atoms", "program": "VASP 6.6.1 for the supercells and the alignment of the band edges, and our DFT code for the host's permittivities, gap in HSE06 and competing phases, with our own scripts for the search, the relaxations and the size correction", "known_error": "As it's run here, against 33 measured levels of 4d and 5d metals on a site (21 in Si or Ge), this method was 0.18 eV off on average, or 14% of the gap (35% at worst), and mostly too high, where guessing mid-gap is 26% off. Any that it didn't find in the gap (5) count as at its edge. That passed our mark. The tests of the method as it's run here weren't blind: the calculation, and our rules for which values count, were refined after results on those cases had been seen, though nothing was fitted to them. Formation energies were checked only for 8 interstitial 3d metals in Si, and were 0.43 eV (16%) from measured ones on average, and mostly too low.", "formation_energies": "They are VASP's, all lowered by 0.06 eV, which is our DFT code's difference from it on single points at a charge of +2, each with its own elements. That is because VASP's PAW files here are lighter."}, "values": {"host_band_gap_in_HSE06_eV": 3.14, "stable_charges": [4, 3, 2, 1, 0, -1], "transition_levels": [{"charges": "+4/+3", "above_valence_band_eV": 0.27, "below_conduction_band_eV": 2.87}, {"charges": "+3/+2", "above_valence_band_eV": 0.98, "below_conduction_band_eV": 2.16}, {"charges": "+2/+1", "above_valence_band_eV": 1.72, "below_conduction_band_eV": 1.42}, {"charges": "+1/0", "above_valence_band_eV": 2.52, "below_conduction_band_eV": 0.61}, {"charges": "0/-1", "above_valence_band_eV": 2.85, "below_conduction_band_eV": 0.29}], "formation_energy_with_fermi_level_at_valence_band_top_eV": {"+5": 6.13, "+4": 5.53, "+3": 5.8, "+2": 6.78, "+1": 8.5, "0": 11.03, "-1": 13.88, "-2": 17.34}, "formation_energy_with_fermi_level_in_mid_gap_eV": 9.92, "growth_for_these_energies": {"favours_the_defect": "most", "chemical_potentials_from_elements_at_0_K_eV": {"Zr": -1.96, "C": -0.58}, "in_equilibrium_with": ["solid ZrSi from the Materials Project"]}, "unpaired_electrons": {"+4": 0, "+3": 1, "+2": 0, "+1": 1, "0": 0, "-1": 1}, "capture_of_a_carrier": {"charge_before": 1, "captures": "hole", "zero_phonon_line_eV": 1.72, "relaxation_energy_eV": 0.39, "mean_phonon_energy_meV": 61, "huang_rhys_factor": null, "classical_barrier_to_nonradiative_capture_eV": 1.13, "emission_peak_if_radiative_eV": 1.33, "emission_width_at_300_K_eV": 0.4}}, "bader_charges": {"method": "Bader's partition of r²SCAN's density in our DFT code, on VASP's structures and spins, in units of e. They are usually much smaller than formal charges.", "by_the_cell's_charge": {"+4": {"guest": 1.34, "atom_that_it_replaces": -2.89, "nearest_neighbours": [{"element": "Si", "count": 4, "mean_charge": 2.38, "in_the_perfect_crystal": 2.89}, {"element": "C", "count": 4, "mean_charge": -2.83, "in_the_perfect_crystal": -2.89}]}, "+3": {"guest": 1.29, "atom_that_it_replaces": -2.89, "nearest_neighbours": [{"element": "Si", "count": 5, "mean_charge": 2.4, "in_the_perfect_crystal": 2.89}, {"element": "C", "count": 4, "mean_charge": -2.84, "in_the_perfect_crystal": -2.89}]}, "+2": {"guest": 1.21, "atom_that_it_replaces": -2.89, "nearest_neighbours": [{"element": "Si", "count": 5, "mean_charge": 2.31, "in_the_perfect_crystal": 2.89}, {"element": "C", "count": 4, "mean_charge": -2.85, "in_the_perfect_crystal": -2.89}]}, "+1": {"guest": 1.05, "atom_that_it_replaces": -2.89, "nearest_neighbours": [{"element": "Si", "count": 4, "mean_charge": 2.1, "in_the_perfect_crystal": 2.89}, {"element": "C", "count": 5, "mean_charge": -2.87, "in_the_perfect_crystal": -2.89}]}, "0": {"guest": 0.87, "atom_that_it_replaces": -2.89, "nearest_neighbours": [{"element": "Si", "count": 4, "mean_charge": 1.97, "in_the_perfect_crystal": 2.89}, {"element": "C", "count": 3, "mean_charge": -2.88, "in_the_perfect_crystal": -2.89}]}, "−1": {"guest": 1.04, "atom_that_it_replaces": -2.89, "nearest_neighbours": [{"element": "Si", "count": 4, "mean_charge": 1.77, "in_the_perfect_crystal": 2.89}, {"element": "C", "count": 3, "mean_charge": -2.88, "in_the_perfect_crystal": -2.89}]}}}, "second_code": {"method": "Our DFT code repeated the stable states in r²SCAN as single points on VASP's structures and spins, with its own PAW files and its own energies of the elements. It then searched each for a lower electronic state, with the spin free and the atoms held. The structures, the band edges, any change in a larger supercell and any hydrogen-like estimate are taken from the first calculation, so those aren't checked.", "levels_above_valence_band": {"(+4/+3)": {"VASP_eV": 0.27, "dft_eV": 0.29, "difference_as_percent_of_the_gap": 0.7}, "(+3/+2)": {"VASP_eV": 0.98, "dft_eV": 0.99, "difference_as_percent_of_the_gap": 0.4}, "(+2/+1)": {"VASP_eV": 1.72, "dft_eV": 1.72, "difference_as_percent_of_the_gap": 0.1}, "(+1/0)": {"VASP_eV": 2.52, "dft_eV": 2.53, "difference_as_percent_of_the_gap": 0.1}, "(0/−1)": {"VASP_eV": 2.85, "dft_eV": 2.84, "difference_as_percent_of_the_gap": -0.2}}, "formation_energy_from_the_elements_in_mid_gap": {"VASP_eV": 8.6, "dft_eV": 8.54, "difference_as_percent": -0.7}, "search_by_charge": {"+4": "It found no state more than 0.05 eV lower.", "+3": "It found no state more than 0.05 eV lower.", "+2": "It found no state more than 0.05 eV lower.", "+1": "It found no state more than 0.05 eV lower.", "0": "It found no state more than 0.05 eV lower.", "−1": "It found no state more than 0.05 eV lower."}}, "g0w0": {"method": "Our DFT code ran G₀W₀ from r²SCAN, without spin–orbit coupling, on the host's own cell, with a k-mesh of 6×6×2, and on the defect's closed shells, with the supercell's 96 sites and one k-point. A closed shell's quasiparticle gives the level with the atoms held, and our own code corrects that for the cell's size, taking its charge as a point. VASP's energy of the relaxation that follows is added where an electron leaves, and subtracted where one arrives. A level that takes several electrons at once is the mean of its steps. These levels weren't converged in the cell's size or checked against measurements, and a d or f level can depend strongly on the functional from which G₀W₀ starts.", "host's_gap_eV": 3.47, "levels": {"(+4/+3)": {"r²SCAN's_level_as_percent_of_HSE06's_gap": 9, "G₀W₀'s_level_above_its_valence_band_eV": 0.31, "as_percent_of_its_gap": 9, "steps": [{"from_charge": 4, "to_charge": 3, "G₀W₀'s_level_with_the_atoms_held_eV": 0.61, "r²SCAN's_relaxation_energy_eV": 0.36, "change_in_a_larger_supercell_eV": 0.06}]}, "(+3/+2)": {"r²SCAN's_level_as_percent_of_HSE06's_gap": 31, "G₀W₀'s_level_above_its_valence_band_eV": 0.99, "as_percent_of_its_gap": 28, "steps": [{"from_charge": 2, "to_charge": 3, "G₀W₀'s_level_with_the_atoms_held_eV": 0.49, "r²SCAN's_relaxation_energy_eV": 0.4, "change_in_a_larger_supercell_eV": 0.09}]}, "(+2/+1)": {"r²SCAN's_level_as_percent_of_HSE06's_gap": 55, "G₀W₀'s_level_above_its_valence_band_eV": 1.78, "as_percent_of_its_gap": 51, "steps": [{"from_charge": 2, "to_charge": 1, "G₀W₀'s_level_with_the_atoms_held_eV": 2.52, "r²SCAN's_relaxation_energy_eV": 0.81, "change_in_a_larger_supercell_eV": 0.06}]}, "(+1/0)": {"r²SCAN's_level_as_percent_of_HSE06's_gap": 80, "G₀W₀'s_level_above_its_valence_band_eV": 2.59, "as_percent_of_its_gap": 75, "steps": [{"from_charge": 0, "to_charge": 1, "G₀W₀'s_level_with_the_atoms_held_eV": 1.57, "r²SCAN's_relaxation_energy_eV": 1.08, "change_in_a_larger_supercell_eV": -0.07}]}}}}, "HSE06": {"method": {"name": "HSE06 supercell at one k-point, with the atoms relaxed from where r²SCAN left them after a search in PBEsol, and corrected for its size, with r²SCAN's changes of energy in a larger supercell of 184 atoms", "program": "Our DFT code, after the semilocal runs in VASP 6.6.1, with our own scripts for the search, the relaxations and the size correction", "known_error": "As it's run here, against 33 measured levels of 4d and 5d metals on a site (21 in Si or Ge), this method was 0.12 eV off on average, or 10% of the gap (32% at worst), and mostly too high, where guessing mid-gap is 26% off. Any that it didn't find in the gap (6) count as at its edge. That passed our mark. The tests of the method as it's run here weren't blind: the calculation, and our rules for which values count, were refined after results on those cases had been seen, though nothing was fitted to them."}, "values": {"host_band_gap_eV": 3.14, "stable_charges": [4, 3, 2, 1, 0, -1], "transition_levels": [{"charges": "+4/+3", "above_valence_band_eV": 0.2, "below_conduction_band_eV": 2.94}, {"charges": "+3/+2", "above_valence_band_eV": 0.84, "below_conduction_band_eV": 2.3}, {"charges": "+2/+1", "above_valence_band_eV": 1.64, "below_conduction_band_eV": 1.5}, {"charges": "+1/0", "above_valence_band_eV": 2.42, "below_conduction_band_eV": 0.72}, {"charges": "0/-1", "above_valence_band_eV": 2.76, "below_conduction_band_eV": 0.38}], "capture_of_a_carrier": {"charge_before": 1, "captures": "hole", "zero_phonon_line_eV": 1.64, "relaxation_energy_eV": 0.35, "mean_phonon_energy_meV": 62, "huang_rhys_factor": null, "classical_barrier_to_nonradiative_capture_eV": 1.18, "emission_peak_if_radiative_eV": 1.29, "emission_width_at_300_K_eV": 0.38}}}, "DD-RSH-CAM": {"method": {"name": "DD-RSH-CAM supercell at one k-point, with the atoms relaxed from where r²SCAN left them after a search in PBEsol, and corrected for its size, with r²SCAN's changes of energy in a larger supercell of 184 atoms", "program": "Our DFT code, after the semilocal runs in VASP 6.6.1, with our own scripts for the search, the relaxations and the size correction", "known_error": "As it's run here, against 31 measured levels of 4d and 5d metals on a site (21 in Si or Ge), this method was 0.17 eV off on average, or 13% of the gap (32% at worst), and mostly too high, where guessing mid-gap is 25% off. Any that it didn't find in the gap (6) count as at its edge. That passed our mark. It gave no value for 2 more. The tests of the method as it's run here weren't blind: the calculation, and our rules for which values count, were refined after results on those cases had been seen, though nothing was fitted to them."}, "values": {"host_band_gap_eV": 3.34, "stable_charges": [4, 3, 2, 1, 0, -1], "transition_levels": [{"charges": "+4/+3", "above_valence_band_eV": 0.34, "below_conduction_band_eV": 3.0}, {"charges": "+3/+2", "above_valence_band_eV": 0.98, "below_conduction_band_eV": 2.36}, {"charges": "+2/+1", "above_valence_band_eV": 1.76, "below_conduction_band_eV": 1.58}, {"charges": "+1/0", "above_valence_band_eV": 2.54, "below_conduction_band_eV": 0.8}, {"charges": "0/-1", "above_valence_band_eV": 2.9, "below_conduction_band_eV": 0.44}], "capture_of_a_carrier": {"charge_before": 1, "captures": "hole", "zero_phonon_line_eV": 1.76, "relaxation_energy_eV": 0.36, "mean_phonon_energy_meV": 60, "huang_rhys_factor": null, "classical_barrier_to_nonradiative_capture_eV": 1.34, "emission_peak_if_radiative_eV": 1.39, "emission_width_at_300_K_eV": 0.38}}}}, "agreement": "The functionals r²SCAN, HSE06 and DD-RSH-CAM agree that this defect can turn positive (a donor level) or negative (an acceptor level), and that it is stable at a charge of +4, +3, +2, +1, 0 and −1. A level counts here however deep it is, and needn't dope the crystal. Of the levels that can be compared, (+4/+3) differs most: r²SCAN, HSE06 and DD-RSH-CAM put it 9%, 6% and 10% of the way up their gaps, and differ by 4% of the gap. These results aren't independent: the hybrids start from r²SCAN's structures and spins, or from each other's, and try no other charge, and r²SCAN takes HSE06's band edges.", "formation_energy_from_the_elements_in_mid_gap": {"about": "The guest comes from its element at 0 K, and any atom that it replaces returns to its own, so no compound limits their chemical potentials. The Fermi level is in the middle of HSE06's gap, and each method has its own lowest charge there. The elements have r²SCAN's structures and magnetic orders in each method, but for weak moments and moves worth under 0.05 eV, and any change that r²SCAN found in a larger supercell is added in each. Unless it's noted otherwise, the r²SCAN and rev-vdW-DF2 values are VASP's, shifted by our DFT code's difference from it on single points in r²SCAN. The HSE06 value comes from the same code and supercells as its levels, with no dispersion forces. The rev-vdW-DF2 value comes from single points in VASP on r²SCAN's structures and spins, at each charge within 0.5 eV of the lowest in r²SCAN. HSE06's and rev-vdW-DF2's formation energies haven't been checked against measurements. HSE06's value rests on elemental Zr, and a hybrid is poorly suited to a metal with partly filled d bands.", "r²SCAN": {"program": "VASP, shifted towards our DFT code", "charge": 2, "energy_eV": 8.54}, "HSE06": {"program": "our DFT code", "charge": 2, "energy_eV": 8.5, "by_charge_with_fermi_level_at_valence_band_top_eV": {"+4": 4.32, "+3": 4.52, "+2": 5.36, "+1": 7.0, "0": 9.42, "−1": 12.18}}, "rev-vdW-DF2": {"program": "VASP, shifted towards our DFT code", "charge": 2, "energy_eV": 8.42}, "agreement": {"on_the_sign": "they agree", "spread_eV": 0.12, "spread_as_percent_of_the_mean_size": 1}}, "explaining_quantities": {"about": "These are for the first supercell, and the charges that came out stable, except those whose energy is only an estimate. Each functional relaxes from the last one's structure, and stops once it's predicted to gain under 8 meV more (16 in r²SCAN, after its first step), so distances may be a few hundredths of an Å off its own minimum, or still the last one's. One k-point can split bonds that should be equal, by as much as 6% for a soft centre in a narrow gap, and so a splitting of that size doesn't show a real distortion. A guest's move off its site may be false too. Orbitals are Kohn–Sham ones at the supercell's one k-point, which misses the band edges, and count from that functional's own valence-band top with no correction for the cell's charge, so they aren't transition levels. The nearest atoms needn't all be bonded.", "host_band_edges_on_r²SCAN's_structure_with_the_mean_potentials_aligned": {"r²SCAN": {"valence_band_top_eV": 0.0, "conduction_band_bottom_eV": 2.61}, "HSE06": {"valence_band_top_eV": -0.48, "conduction_band_bottom_eV": 2.66}}, "host_static_permittivity_in_r²SCAN_principal_values": [9.8, 9.8, 10.4], "r²SCAN": {"moments_and_shares": "within VASP's atomic spheres", "nearest_atoms_of_the_replaced_atom_Å": {"Si": [1.89, 1.89, 1.89, 1.89]}, "by_charge": {"+4": {"nearest_atoms_Å": {"Si": [2.33, 2.35, 2.76, 2.76, 2.85, 2.85], "C": [2.36, 2.36, 2.66, 2.66]}, "guest_off_its_site_Å": 1.05, "largest_move_of_a_host_atom_Å": 1.2, "the_cell's_moment_μB": 0, "highest_filled_orbital": {"eV": 0.04, "percent_on_the_guest": 46}, "lowest_empty_orbital": {"eV": 1.07, "percent_on_the_guest": 43}}, "+3": {"nearest_atoms_Å": {"Si": [2.34, 2.35, 2.67, 2.69, 2.84, 2.87], "C": [2.38, 2.41, 2.65, 2.69]}, "guest_off_its_site_Å": 1.01, "largest_move_of_a_host_atom_Å": 1.17, "the_cell's_moment_μB": 1, "moment_on_the_guest_μB": 0.28, "highest_filled_orbital": {"eV": 0.55, "percent_on_the_guest": 40}, "lowest_empty_orbital": {"eV": 1.48, "percent_on_the_guest": 42}}, "+2": {"nearest_atoms_Å": {"Si": [2.34, 2.36, 2.52, 2.64, 2.81], "C": [2.36, 2.55, 2.59, 2.85]}, "guest_off_its_site_Å": 0.96, "largest_move_of_a_host_atom_Å": 1.14, "the_cell's_moment_μB": 0, "highest_filled_orbital": {"eV": 1.0, "percent_on_the_guest": 44}, "lowest_empty_orbital": {"eV": 2.35, "percent_on_the_guest": 57}}, "+1": {"nearest_atoms_Å": {"C": [2.33, 2.62, 2.62, 2.83, 2.83], "Si": [2.35, 2.37, 2.38, 2.66, 2.86, 2.86]}, "guest_off_its_site_Å": 0.96, "largest_move_of_a_host_atom_Å": 1.12, "the_cell's_moment_μB": 1, "moment_on_the_guest_μB": 0.47, "highest_filled_orbital": {"eV": 1.39, "percent_on_the_guest": 68}, "lowest_empty_orbital": {"eV": 2.34, "percent_on_the_guest": 57}}, "0": {"nearest_atoms_Å": {"Si": [2.3, 2.32, 2.33, 2.7, 2.83, 2.86, 2.86], "C": [2.4, 2.4, 2.43]}, "guest_off_its_site_Å": 0.96, "largest_move_of_a_host_atom_Å": 0.56, "the_cell's_moment_μB": 0, "highest_filled_orbital": {"eV": 1.31, "percent_on_the_guest": 45}, "lowest_empty_orbital": {"eV": 2.88, "percent_on_the_guest": 3}}, "-1": {"nearest_atoms_Å": {"C": [2.3, 2.58, 2.6, 2.83, 2.87], "Si": [2.35, 2.37, 2.37, 2.64, 2.83, 2.84]}, "guest_off_its_site_Å": 0.98, "largest_move_of_a_host_atom_Å": 1.11, "the_cell's_moment_μB": 1, "moment_on_the_guest_μB": 0.43, "highest_filled_orbital": {"eV": 1.96, "percent_on_the_guest": 30}, "lowest_empty_orbital": {"eV": 2.66, "percent_on_the_guest": 60}}}}, "HSE06": {"moments_and_shares": "Hirshfeld's and Voronoi's, in our DFT code", "nearest_atoms_of_the_replaced_atom_Å": {"Si": [1.89, 1.89, 1.89, 1.89]}, "by_charge": {"+4": {"nearest_atoms_Å": {"C": [2.34, 2.35, 2.63, 2.63], "Si": [2.35, 2.35, 2.77, 2.77, 2.83, 2.82]}, "guest_off_its_site_Å": 1.07, "largest_move_of_a_host_atom_Å": 1.2, "the_cell's_moment_μB": 0, "highest_filled_orbital": {"eV": 0.12, "percent_on_the_guest": 28}, "lowest_empty_orbital": {"eV": 1.79, "percent_on_the_guest": 28}}, "+3": {"nearest_atoms_Å": {"Si": [2.34, 2.35, 2.67, 2.69, 2.83, 2.85], "C": [2.37, 2.39, 2.62, 2.64]}, "guest_off_its_site_Å": 1.03, "largest_move_of_a_host_atom_Å": 1.17, "the_cell's_moment_μB": 1, "moment_on_the_guest_μB": 0.34, "highest_filled_orbital": {"eV": 0.68, "percent_on_the_guest": 26}, "lowest_empty_orbital": {"eV": 2.06, "percent_on_the_guest": 25}}, "+2": {"nearest_atoms_Å": {"Si": [2.32, 2.37, 2.51, 2.63, 2.81], "C": [2.36, 2.55, 2.58, 2.83]}, "guest_off_its_site_Å": 0.95, "largest_move_of_a_host_atom_Å": 1.14, "the_cell's_moment_μB": 0, "highest_filled_orbital": {"eV": 1.03, "percent_on_the_guest": 28}, "lowest_empty_orbital": {"eV": 2.98, "percent_on_the_guest": 25}}, "+1": {"nearest_atoms_Å": {"C": [2.31, 2.59, 2.59, 2.83, 2.83], "Si": [2.36, 2.37, 2.37, 2.66, 2.84, 2.85]}, "guest_off_its_site_Å": 0.97, "largest_move_of_a_host_atom_Å": 1.12, "the_cell's_moment_μB": 1, "moment_on_the_guest_μB": 0.48, "highest_filled_orbital": {"eV": 1.57, "percent_on_the_guest": 42}, "lowest_empty_orbital": {"eV": 2.96, "percent_on_the_guest": 25}}, "0": {"nearest_atoms_Å": {"Si": [2.31, 2.34, 2.34, 2.7, 2.82, 2.83, 2.83], "C": [2.38, 2.38, 2.4]}, "guest_off_its_site_Å": 0.99, "largest_move_of_a_host_atom_Å": 0.56, "the_cell's_moment_μB": 0, "highest_filled_orbital": {"eV": 1.49, "percent_on_the_guest": 25}, "lowest_empty_orbital": {"eV": 3.42, "percent_on_the_guest": 1}}, "-1": {"nearest_atoms_Å": {"C": [2.3, 2.59, 2.61, 2.81, 2.85], "Si": [2.35, 2.36, 2.37, 2.64, 2.84, 2.85]}, "guest_off_its_site_Å": 0.97, "largest_move_of_a_host_atom_Å": 1.12, "the_cell's_moment_μB": 1, "moment_on_the_guest_μB": 0.47, "highest_filled_orbital": {"eV": 2.11, "percent_on_the_guest": 16}, "lowest_empty_orbital": {"eV": 3.29, "percent_on_the_guest": 29}}}}, "DD-RSH-CAM": {"moments_and_shares": "Hirshfeld's and Voronoi's, in our DFT code", "nearest_atoms_of_the_replaced_atom_Å": {"Si": [1.89, 1.89, 1.89, 1.89]}, "by_charge": {"+4": {"nearest_atoms_Å": {"C": [2.34, 2.34, 2.63, 2.63], "Si": [2.35, 2.35, 2.77, 2.78, 2.82, 2.82]}, "guest_off_its_site_Å": 1.07, "largest_move_of_a_host_atom_Å": 1.2, "the_cell's_moment_μB": 0, "highest_filled_orbital": {"eV": 0.13, "percent_on_the_guest": 28}, "lowest_empty_orbital": {"eV": 2.06, "percent_on_the_guest": 28}}, "+3": {"nearest_atoms_Å": {"Si": [2.34, 2.35, 2.67, 2.69, 2.82, 2.84], "C": [2.37, 2.39, 2.62, 2.64]}, "guest_off_its_site_Å": 1.03, "largest_move_of_a_host_atom_Å": 1.17, "the_cell's_moment_μB": 1, "moment_on_the_guest_μB": 0.34, "highest_filled_orbital": {"eV": 0.69, "percent_on_the_guest": 26}, "lowest_empty_orbital": {"eV": 2.31, "percent_on_the_guest": 25}}, "+2": {"nearest_atoms_Å": {"Si": [2.32, 2.37, 2.52, 2.63, 2.81], "C": [2.36, 2.55, 2.58, 2.83]}, "guest_off_its_site_Å": 0.95, "largest_move_of_a_host_atom_Å": 1.14, "the_cell's_moment_μB": 0, "highest_filled_orbital": {"eV": 1.04, "percent_on_the_guest": 28}, "lowest_empty_orbital": {"eV": 3.22, "percent_on_the_guest": 23}}, "+1": {"nearest_atoms_Å": {"C": [2.31, 2.58, 2.59, 2.83, 2.84], "Si": [2.36, 2.37, 2.38, 2.66, 2.84, 2.85]}, "guest_off_its_site_Å": 0.97, "largest_move_of_a_host_atom_Å": 1.12, "the_cell's_moment_μB": 1, "moment_on_the_guest_μB": 0.48, "highest_filled_orbital": {"eV": 1.54, "percent_on_the_guest": 41}, "lowest_empty_orbital": {"eV": 3.17, "percent_on_the_guest": 24}}, "0": {"nearest_atoms_Å": {"Si": [2.31, 2.34, 2.34, 2.7, 2.81, 2.82, 2.83], "C": [2.38, 2.38, 2.4]}, "guest_off_its_site_Å": 0.99, "largest_move_of_a_host_atom_Å": 0.56, "the_cell's_moment_μB": 0, "highest_filled_orbital": {"eV": 1.48, "percent_on_the_guest": 24}, "lowest_empty_orbital": {"eV": 3.62, "percent_on_the_guest": 1}}, "-1": {"nearest_atoms_Å": {"C": [2.3, 2.58, 2.6, 2.81, 2.86], "Si": [2.36, 2.37, 2.37, 2.64, 2.83, 2.85]}, "guest_off_its_site_Å": 0.98, "largest_move_of_a_host_atom_Å": 1.12, "the_cell's_moment_μB": 1, "moment_on_the_guest_μB": 0.47, "highest_filled_orbital": {"eV": 2.1, "percent_on_the_guest": 15}, "lowest_empty_orbital": {"eV": 3.52, "percent_on_the_guest": 28}}}}}, "structure": {"host": {"relaxed_in": "r²SCAN", "relaxed_by": "our DFT code", "cell": {"a": 3.078, "c": 10.077}, "sites": [["Si", "2a", 0, 0, 0], ["Si", "2b", "1/3", "2/3", 0.2501], ["C", "2a", 0, 0, 0.1874], ["C", "2b", "1/3", "2/3", 0.4381]], "starting_structure": "a calculated one from the Alexandria database"}, "defect_in_r²SCAN": {"supercell_vectors_Å": [[0.0, 0.0, 10.077], [9.233, 5.331, 0.0], [0.0, 10.662, 0.0]], "the_16_nearest_atoms_from_the_guest_by_charge_Å": {"+4": [["Si", -1.27, -0.73, 1.81], ["Si", 0.59, 0.34, -2.25], ["C", 0.53, -1.49, -1.76], ["C", -1.03, 1.2, -1.76], ["C", -2.51, 0.3, 0.82], ["C", -0.99, -2.32, 0.82], ["Si", 0.65, 2.16, 1.58], ["Si", 2.19, -0.52, 1.59], ["Si", -1.06, -2.4, -1.1], ["Si", -2.61, 0.29, -1.1], ["C", 2.1, 1.21, -1.7], ["C", 2.03, -2.27, 0.83], ["C", -0.95, 2.89, 0.83], ["Si", 2.1, -2.35, -1.07], ["Si", -0.99, 2.99, -1.07], ["C", -2.56, -1.48, -1.69]], "+3": [["Si", -0.59, 0.3, -2.24], ["Si", 1.28, -0.78, 1.81], ["C", 1.04, 1.17, -1.79], ["C", -0.53, -1.54, -1.78], ["C", 2.51, 0.26, 0.81], ["Si", -0.61, 2.1, 1.53], ["C", 0.98, -2.37, 0.81], ["Si", -2.14, -0.6, 1.51], ["Si", 2.6, 0.25, -1.12], ["Si", 1.04, -2.43, -1.11], ["C", -2.1, 1.17, -1.74], ["C", 0.98, 2.9, 0.81], ["C", -2.07, -2.39, 0.81], ["Si", 1.0, 2.96, -1.09], ["Si", -2.1, -2.4, -1.08], ["C", 2.56, -1.52, -1.71]], "+2": [["Si", 1.19, -0.99, 1.75], ["Si", -0.62, 0.11, -2.27], ["C", 1.02, 0.99, -1.89], ["Si", -0.68, 1.92, 1.49], ["C", -0.59, -1.71, -1.8], ["C", 2.48, 0.05, 0.76], ["Si", -2.09, -0.84, 1.39], ["Si", 2.55, 0.05, -1.17], ["C", 0.93, -2.58, 0.77], ["C", 0.94, 2.69, 0.74], ["C", -2.15, 0.99, -1.8], ["Si", 0.98, -2.59, -1.14], ["Si", 0.96, 2.77, -1.16], ["Si", 2.49, 1.84, 1.4], ["C", -2.15, -2.65, 0.77], ["C", 2.52, -1.72, -1.76]], "+1": [["C", 1.1, 0.64, -1.95], ["Si", -0.53, -0.3, -2.27], ["Si", 1.08, -1.39, 1.59], ["Si", -0.67, 1.64, 1.58], ["C", 2.5, -0.32, 0.73], ["C", 0.97, 2.33, 0.73], ["Si", -1.99, -1.15, 1.34], ["C", -0.51, -2.11, -1.82], ["C", -2.08, 0.61, -1.82], ["Si", 2.58, -0.32, -1.19], ["Si", 1.01, 2.4, -1.19], ["Si", 2.53, 1.46, 1.38], ["C", 1.04, -3.07, 0.76], ["C", -2.14, 2.44, 0.76], ["Si", 1.03, -2.97, -1.13], ["Si", -2.06, 2.38, -1.13]], "0": [["Si", -0.95, -0.55, -2.02], ["Si", 1.1, -1.69, 1.16], ["Si", -0.91, 1.8, 1.15], ["C", 0.76, 2.26, 0.29], ["C", 2.34, -0.48, 0.29], ["C", 0.73, 0.42, -2.28], ["Si", -2.22, -1.28, 0.85], ["Si", 2.31, 1.33, 0.96], ["Si", 0.73, 2.23, -1.63], ["Si", 2.29, -0.49, -1.63], ["C", -0.79, 1.38, 2.93], ["C", 0.8, -1.38, 2.94], ["C", -2.43, 2.3, 0.25], ["C", 0.78, -3.26, 0.25], ["C", -2.44, 0.47, -2.34], ["C", -0.81, -2.35, -2.34]], "-1": [["C", 1.21, -1.96, 0.06], ["Si", -0.46, 1.09, -2.03], ["Si", -2.21, 0.03, 0.84], ["Si", 2.04, -0.53, 1.09], ["C", -0.38, -0.86, -2.4], ["C", -1.91, -1.76, 0.11], ["Si", -0.39, 2.53, 0.65], ["Si", 1.18, -1.81, -1.82], ["C", 2.68, 0.91, 0.02], ["Si", -0.38, -2.72, 0.74], ["C", 1.13, -0.04, 2.64], ["Si", -1.93, -1.75, -1.79], ["Si", -0.44, 0.89, 3.18], ["Si", 2.65, 0.9, -1.83], ["C", 1.18, 1.85, -2.55], ["C", -2.03, -0.02, 2.7]]}}}, "notes": {"on all the methods": ["Charges from +6 to −2 were calculated, in a supercell of 96 atoms whose images lie 10.1 Å apart. There, at one mean-value k-point, away from Γ, VASP relaxed 185 defect structures with PBEsol, and then, with r²SCAN, the best at each charge that the defect held. A relaxation stops, often at its first step in the second functional, once it is predicted to gain under 4 meV more in the first or 8 meV in the second (16 after its first step), and that gain is counted. One that runs out of steps may have up to 50 meV left. The size correction (after Kumagai and Oba) uses a static permittivity of 9.8 to 10.4 by axis. Of the structures in PBEsol, 84 began from random distortions on the reported site, at charges of +4, +3, +2, +1, 0, −1 and −2, and two of these came to no usable end. Where PBEsol left other forms near the best there, the lowest few were relaxed in r²SCAN too. Last, six in PBEsol began from the best structure of a nearby charge. That stage found no clearly lower state that is counted. Each of two sites of C had its own search through the charges. The numbers here are for the site C1, on which the defect costs least in r²SCAN, to within 0.1 eV, in mid-gap.", "The levels on the other site are only for information, and are from r²SCAN's energies in the first supercell, counted from HSE06's valence-band top. On C2 it costs 0.19 eV more in mid-gap, and has (+3/+2) at 0.31 eV; (+2/+1) at 1.80 eV; (+1/0) at 2.48 eV; (0/−1) at 2.78 eV.", "An electron that might trap itself beside it wasn't sought.", "Only the nearest neighbours are listed, so longer bonds may be left out.", "An element's sites are numbered in the order in which the structure lists them.", "Every value leaves out spin–orbit coupling, which in r²SCAN hardly changes the host's gap.", "The host was relaxed with its symmetry kept. On a coarser k-mesh that both codes took, VASP's gap with the supercell's PAW files differs from our DFT code's in HSE06 by +0.004 eV (+0.1%), and in DD-RSH-CAM by +0.027 eV (+0.8%).", "DD-RSH-CAM's share of exact exchange comes from the electronic permittivity in r²SCAN, and wasn't made self-consistent. Fitted to the screening in the random-phase approximation on r²SCAN's bands, its inverse range is 1.45 Å⁻¹.", "The search can still miss a lower structure. In 91 settled defects of a random sample, twelve further random starting structures at each charge that they held lowered the least energy at some Fermi level by over 0.1 eV in 11, in r²SCAN's first supercell. The median of those falls was 0.4 eV (17% of the gap), and the largest 1.9 eV. Counting unstable charges too, 27 of 424 states fell by over 0.1 eV. This record's values include no such further random structures.", "To scale any error here, 0.1 eV is 3.2% of this crystal's gap in HSE06. The tests and other runs of ours that the methods' notes cite mostly used earlier builds of the programs."], "on r²SCAN": ["Aligned by the mean electrostatic potential, HSE06's valence-band top lies 0.48 eV below r²SCAN's, and its conduction-band bottom 0.05 eV above r²SCAN's, whose gap is 2.61 eV with the supercell's settings. Unless it is said below, a deep level stays put while those edges move, so its depth changes by that edge's shift.", "With r²SCAN, VASP also relaxed the states that are stable or nearly so in a larger supercell, of 184 atoms whose images lie 13.0 Å apart, and corrected them likewise. That changed their energies by −0.15 eV at +4, −0.10 eV at +3, 0.00 eV at +2, +0.06 eV at +1, −0.01 eV at 0 and −0.07 eV at −1. The results include those changes, while the structures and the relaxation that follows a capture are the first cell's. Any other charge takes the change of the nearest one that was repeated. Counting from the valence-band top, the first cell alone gave (+4/+3) at 0.21 eV; (+3/+2) at 0.89 eV; (+2/+1) at 1.66 eV; (+1/0) at 2.59 eV; (0/−1) at 2.92 eV.", "At a charge of 0, it has 4 Si at 2.30 to 2.70 Å and 3 C at 2.40 to 2.43 Å, where C had 4 Si at 1.89 Å, and lies 1.0 Å off the site. At a charge of −1, with one unpaired electron and 72% of the atoms' spin on one Zr, it has 3 C at 2.30 to 2.60 Å and 4 Si at 2.35 to 2.64 Å, where C had 4 Si at 1.89 Å, and lies 1.0 Å off the site, and one Si atom has moved 1.1 Å away from the defect's site. At a charge of +1, with one unpaired electron and 76% of the atoms' spin on one Zr, it has 5 C at 2.33 to 2.83 Å and 4 Si at 2.35 to 2.66 Å, where C had 4 Si at 1.89 Å, and lies 1.0 Å off the site, and one Si atom has moved 1.1 Å away from the defect's site. At a charge of +2, it has 5 Si at 2.34 to 2.81 Å and 4 C at 2.36 to 2.85 Å, where C had 4 Si at 1.89 Å, and lies 1.0 Å off the site, and one Si atom has moved 1.1 Å away from the defect's site. At a charge of +3, with one unpaired electron and 44% of the atoms' spin on one Zr, it has 5 Si at 2.34 to 2.84 Å and 4 C at 2.38 to 2.69 Å, where C had 4 Si at 1.89 Å, and lies 1.0 Å off the site, and one Si atom has moved 1.2 Å away from the defect's site.", "At a charge of +1 the defect can capture a hole from the valence-band top, which frees 1.72 eV. The atoms then move, by 3.9 amu^½ Å in mass-weighted distance, and give 0.39 eV to phonons, so the emission peaks at 1.33 eV. Of that relaxation, 0.10 eV is the correction for the cell's size, mostly for the ions' polarisation beyond it. The motion and its forces are only those within the cell. By the forces that set off that motion, the phonons' mean energy is 61 meV. That makes the band 0.36 eV wide at half its height in the cold, and 0.40 eV at 300 K. The two states' parabolas cross 1.1 eV up, which is the classical barrier to capture without light. Any error in HSE06's gap passes into these energies. Stiff modes rule the phonons' mean energy, and far softer ones the atoms' motion, so that Huang–Rhys factor can't be trusted. This isn't the light of a transition within Zr's own d or f shells, which wasn't calculated. In our tests of an earlier version of this method in GaN, emission peaks were 0.15 to 0.9 eV too low, or 4 to 26% of its gap.", "Where Zr has a partly filled d or f shell, its levels are less sure, since r²SCAN misplaces such a shell. That near the valence-band top, and at so high a charge, (+4/+3) may not lie in the gap at all, given the error of the correction for the cell's size.", "With the Fermi level at the valence-band top, the formation energy is 7.09 eV at a charge of +6. By these runs that charge is never stable, and in a larger cell the defect may not keep it.", "The supercell's shape and volume were held, and the strain around this Zr reaches its images, so the formation energies may be too high or too low.", "At a charge of +5, where it isn't stable, the last carriers may be the band's own, which only so small a cell holds near the defect. The size correction reaches 5.3 eV in the first supercell, so the energy at a charge of +5, +4 and +3 is less sure. The level (+4/+3) lies inside r²SCAN's own valence band, and would leave the gap if it moved with that edge to HSE06's. Its structure at a charge of +4 isn't described here, and may differ by bonds that are broken or made. HSE06 often makes so wide a gap too narrow, by a few tenths of an eV or, in the widest, by over 2 eV, so levels may lie further from one edge or both than is given, and one just inside the true gap may be missed. The edges' error also passes into the formation energies of charged states, and of those with a shallow or localised carrier.", "The chemical potentials rest on energies at 0 K in r²SCAN, by our DFT code, of the elements, the host and any competing phases, each relaxed within its symmetry and searched for lower magnetic states in small cells. Those phases were picked from lists of known and predicted crystals by earlier calculations and learned potentials' estimates, so one may have been missed. Unmeasured cells that seem to be only the host with a little of the guest weren't counted.", "The formation energy depends only on the difference between the two chemical potentials, and other pairs may give the same."], "on HSE06": ["Our DFT code then relaxed the perfect cell and eleven of the defect's structures in HSE06, on the same lattice. The perfect cell's atoms hardly moved. The valence-band top and the gap of 3.14 eV are HSE06's by our DFT code for the crystal's own cell, whose atoms were relaxed likewise, but on a k-mesh and with its symmetry kept. That hardly changed the gap.", "At each structure's end our DFT code searched for a lower electronic state, with the net spin free. The atoms were held in that search, so it can miss a state that is lower only once they have moved. For the states that count it found none more than 0.03 eV lower.", "With r²SCAN, VASP also relaxed the states that are stable or nearly so in a larger supercell, of 184 atoms whose images lie 13.0 Å apart, and corrected them likewise. That changed their energies by −0.15 eV at +4, −0.10 eV at +3, 0.00 eV at +2, +0.06 eV at +1, −0.01 eV at 0 and −0.07 eV at −1. HSE06 wasn't run in that cell, and its energies at those charges are given the same changes. Any other charge takes the change of the nearest one that was repeated.", "As the Fermi level rises through the gap, the defect's charge goes from +4 to +3, then +2, then +1, then 0, then −1. (+4/+3) lies 0.20 eV above the valence-band top and 2.94 eV below the conduction-band bottom. (+3/+2) lies 0.84 eV above the valence-band top and 2.30 eV below the conduction-band bottom. (+2/+1) lies 1.64 eV above the valence-band top and 1.50 eV below the conduction-band bottom. (+1/0) lies 2.42 eV above the valence-band top and 0.72 eV below the conduction-band bottom. (0/−1) lies 2.76 eV above the valence-band top and 0.38 eV below the conduction-band bottom.", "Counting from the valence-band top, the study from r²SCAN's energies, in the same gap, has (+4/+3) at 0.27 eV; (+3/+2) at 0.98 eV; (+2/+1) at 1.72 eV; (+1/0) at 2.52 eV; (0/−1) at 2.85 eV.", "At a charge of 0, it has 5 Si at 2.31 to 2.82 Å and 3 C at 2.39 Å, where C had 4 Si at 1.89 Å, and lies 1.0 Å off the site. At a charge of +1, with one unpaired electron and 48% of the atoms' spin on one Zr, it has 3 C at 2.31 to 2.59 Å and 4 Si at 2.36 to 2.66 Å, where C had 4 Si at 1.89 Å, and lies 1.0 Å off the site, and one Si atom has moved 1.1 Å away from the defect's site. At a charge of −1, with one unpaired electron and 47% of the atoms' spin on one Zr, it has 3 C at 2.30 to 2.61 Å and 4 Si at 2.35 to 2.64 Å, where C had 4 Si at 1.89 Å, and lies 1.0 Å off the site, and one Si atom has moved 1.1 Å away from the defect's site. At a charge of +2, it has 5 Si at 2.32 to 2.81 Å and 4 C at 2.36 to 2.83 Å, where C had 4 Si at 1.89 Å, and lies 0.9 Å off the site, and one Si atom has moved 1.1 Å away from the defect's site. At a charge of +3, with one unpaired electron and 62% of the atoms' spin on one Zr and two Si, it has 6 Si at 2.34 to 2.85 Å and 4 C at 2.37 to 2.64 Å, where C had 4 Si at 1.89 Å, and lies 1.0 Å off the site, and one Si atom has moved 1.2 Å away from the defect's site.", "The defect's own relaxation in HSE06 gained 0.03 eV at +6, 0.02 eV at +5, 0.02 eV at +4, 0.02 eV at +3, 0.01 eV at +2, 0.01 eV at +1, 0.02 eV at 0, 0.01 eV at −1 and 0.01 eV at −2.", "At a charge of +1 the defect can capture a hole from the valence-band top, which frees 1.64 eV. The atoms then move, by 4.1 amu^½ Å in mass-weighted distance, and give 0.35 eV to phonons, so the emission peaks at 1.29 eV. Of that relaxation, 0.09 eV is the correction for the cell's size, mostly for the ions' polarisation beyond it. The motion and its forces are only those within the cell. By the forces that set off that motion, the phonons' mean energy is 62 meV. That makes the band 0.35 eV wide at half its height in the cold, and 0.38 eV at 300 K. The two states' parabolas cross 1.2 eV up, which is the classical barrier to capture without light. Any error in HSE06's gap passes into these energies. Stiff modes rule the phonons' mean energy, and far softer ones the atoms' motion, so that Huang–Rhys factor can't be trusted. This isn't the light of a transition within Zr's own d or f shells, which wasn't calculated. This hybrid's light, as it's calculated here, wasn't checked against measurement.", "Where Zr has a partly filled d or f shell, its levels are less sure, since its starting structures and spins come from semilocal functionals, and a hybrid too can misplace such a shell. That near the valence-band top, and at so high a charge, (+4/+3) may not lie in the gap at all, given the error of the correction for the cell's size.", "HSE06 often makes so wide a gap too narrow, by a few tenths of an eV or, in the widest, by over 2 eV, so levels may lie further from one edge or both than is given, and one just inside the true gap may be missed."], "on DD-RSH-CAM": ["Our DFT code then relaxed the perfect cell and eleven of the defect's structures in DD-RSH-CAM, on the same lattice. The perfect cell's atoms hardly moved. The valence-band top and the gap of 3.34 eV are DD-RSH-CAM's by our DFT code for the crystal's own cell, whose atoms were relaxed likewise, but on a k-mesh and with its symmetry kept. That hardly changed the gap. DD-RSH-CAM's share of exact exchange falls from 100% at short range to 15% at long range, which is the inverse of the crystal's electronic permittivity, and is half way between at 0.3 Å.", "At each structure's end our DFT code searched for a lower electronic state, with the net spin free. The atoms were held in that search, so it can miss a state that is lower only once they have moved. For the states that count it found none more than 0.03 eV lower.", "With r²SCAN, VASP also relaxed the states that are stable or nearly so in a larger supercell, of 184 atoms whose images lie 13.0 Å apart, and corrected them likewise. That changed their energies by −0.15 eV at +4, −0.10 eV at +3, 0.00 eV at +2, +0.06 eV at +1, −0.01 eV at 0 and −0.07 eV at −1. DD-RSH-CAM wasn't run in that cell, and its energies at those charges are given the same changes. Any other charge takes the change of the nearest one that was repeated.", "As the Fermi level rises through the gap, the defect's charge goes from +4 to +3, then +2, then +1, then 0, then −1. (+4/+3) lies 0.34 eV above the valence-band top and 3.00 eV below the conduction-band bottom. (+3/+2) lies 0.98 eV above the valence-band top and 2.36 eV below the conduction-band bottom. (+2/+1) lies 1.76 eV above the valence-band top and 1.58 eV below the conduction-band bottom. (+1/0) lies 2.54 eV above the valence-band top and 0.80 eV below the conduction-band bottom. (0/−1) lies 2.90 eV above the valence-band top and 0.44 eV below the conduction-band bottom.", "Counting from the valence-band top, the study from r²SCAN's energies, in HSE06's gap of 3.1 eV, has (+4/+3) at 0.27 eV; (+3/+2) at 0.98 eV; (+2/+1) at 1.72 eV; (+1/0) at 2.52 eV; (0/−1) at 2.85 eV. That puts (+4/+3) 2.87 eV, (+3/+2) 2.16 eV, (+2/+1) 1.42 eV, (+1/0) 0.62 eV and (0/−1) 0.29 eV below HSE06's conduction-band bottom.", "At a charge of 0, it has 5 Si at 2.31 to 2.81 Å and 3 C at 2.39 Å, where C had 4 Si at 1.89 Å, and lies 1.0 Å off the site. At a charge of +1, with one unpaired electron and 48% of the atoms' spin on one Zr, it has 3 C at 2.31 to 2.59 Å and 4 Si at 2.36 to 2.66 Å, where C had 4 Si at 1.89 Å, and lies 1.0 Å off the site, and one Si atom has moved 1.1 Å away from the defect's site. At a charge of −1, with one unpaired electron and 46% of the atoms' spin on one Zr, it has 3 C at 2.30 to 2.60 Å and 4 Si at 2.36 to 2.64 Å, where C had 4 Si at 1.89 Å, and lies 1.0 Å off the site, and one Si atom has moved 1.1 Å away from the defect's site. At a charge of +2, it has 5 Si at 2.32 to 2.81 Å and 4 C at 2.36 to 2.83 Å, where C had 4 Si at 1.89 Å, and lies 0.9 Å off the site, and one Si atom has moved 1.1 Å away from the defect's site. At a charge of +3, with one unpaired electron and 62% of the atoms' spin on one Zr and two Si, it has 6 Si at 2.34 to 2.84 Å and 4 C at 2.37 to 2.64 Å, where C had 4 Si at 1.89 Å, and lies 1.0 Å off the site, and one Si atom has moved 1.2 Å away from the defect's site.", "The defect's own relaxation in DD-RSH-CAM gained 0.03 eV at +6, 0.02 eV at +5, 0.02 eV at +4, 0.02 eV at +3, 0.01 eV at +2, 0.01 eV at +1, 0.03 eV at 0, 0.01 eV at −1 and 0.01 eV at −2.", "At a charge of +1 the defect can capture a hole from the valence-band top, which frees 1.76 eV. The atoms then move, by 4.1 amu^½ Å in mass-weighted distance, and give 0.36 eV to phonons, so the emission peaks at 1.39 eV. Of that relaxation, 0.09 eV is the correction for the cell's size, mostly for the ions' polarisation beyond it. The motion and its forces are only those within the cell. By the forces that set off that motion, the phonons' mean energy is 60 meV. That makes the band 0.35 eV wide at half its height in the cold, and 0.38 eV at 300 K. The two states' parabolas cross 1.3 eV up, which is the classical barrier to capture without light. Any error in DD-RSH-CAM's gap passes into these energies. Stiff modes rule the phonons' mean energy, and far softer ones the atoms' motion, so that Huang–Rhys factor can't be trusted. This isn't the light of a transition within Zr's own d or f shells, which wasn't calculated. This hybrid's light, as it's calculated here, wasn't checked against measurement.", "Where Zr has a partly filled d or f shell, its levels are less sure, since its starting structures and spins come from semilocal functionals, and a hybrid too can misplace such a shell."]}, "run_times": ["HSE06 single point, with a search for lower states, in our DFT code (96 atoms): 147 s on 8 vCPUs (AMD EPYC).", "HSE06 relaxation, with a search for lower states, in our DFT code (96 atoms): 65 s on 8 vCPUs (AMD EPYC).", "HSE06 band edges of the host in our DFT code, 2 runs (8 atoms): 6 to 9 s each on 16 vCPUs (AMD EPYC).", "HSE06 relaxation of the host's own cell in our DFT code (8 atoms): 11 s on 8 vCPUs (AMD EPYC).", "HSE06 relaxation, with a search for lower states, in our DFT code, 11 runs (96 atoms): 12 to 30 s each on one H200.", "DD-RSH-CAM single point, with a search for lower states, in our DFT code (96 atoms): 237 s on 8 vCPUs (AMD EPYC).", "DD-RSH-CAM relaxation, with a search for lower states, in our DFT code (96 atoms): 75 s on 8 vCPUs (AMD EPYC).", "DD-RSH-CAM band edges of the host in our DFT code, 2 runs (8 atoms): 7 to 9 s each on 16 vCPUs (AMD EPYC).", "DD-RSH-CAM relaxation of the host's own cell in our DFT code (8 atoms): 19 s on 8 vCPUs (AMD EPYC).", "DD-RSH-CAM relaxation, with a search for lower states, in our DFT code, 11 runs (96 atoms): 19 to 43 s each on one H200.", "HSE06 single point, with a search for lower states, in our DFT code (96 atoms): 9 s on one H200.", "DD-RSH-CAM single point, with a search for lower states, in our DFT code (96 atoms): 11 s on one H200.", "HSE06 single point of a reference in our DFT code, 2 runs (2 to 4 atoms): 16 to 31 s each on 8 vCPUs (AMD EPYC).", "r²SCAN single point, with a search for lower states, in our DFT code, 7 runs (96 atoms): 39 to 87 s each on 8 vCPUs (AMD EPYC, Intel Xeon).", "r²SCAN single point of a reference in our DFT code, 2 runs (2 to 4 atoms): 4 to 11 s each on 8 vCPUs (AMD EPYC, Intel Xeon).", "G₀W₀ of the host in our DFT code (8 atoms): 7 s on 16 vCPUs (AMD EPYC).", "G₀W₀ of a doped supercell in our DFT code, 3 runs (96 atoms): 34 to 36 s each on 16 vCPUs (AMD EPYC)."]}